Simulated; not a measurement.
{"step": "C2H4* → CH2CH* + H*", "face": "β-Mo₂N(001)", "about": "Part of a network of reactions for the thermal atomic layer deposition of Mo2N on itself. The slab was cut from the crystal at rev-vdW-DF2's lattice (a = 4.244, c = 7.987 Å), and is 10.3 Å thick, with its lowest 67% of atoms held and Mo and N outermost. In rev-vdW-DF2 it had the lowest surface energy of 12 endings with the film's own formula, of 8 low-index faces that aren't polar, each in its smallest cell. In rev-vdW-DF2's tests of this slab with Cl, CO and an adatom, a finer k-mesh than the energies' moved an energy of adsorption by up to 0.03 eV (1.3%), a wider cell (where the site was the same) by 0.01 eV (0.4%), and more held layers by 0.01 eV (0.6%), where the percentages are of those energies' mean size. In rev-vdW-DF2 3.5% of the bulk crystal's phonon modes are imaginary, down to 125i cm⁻¹, so it may distort, though this slab didn't. By that functional's static energies this ending would take up more N wherever the film is stable, so a lone fragment here binds to a face that would probably be partly covered. Vibrations are taken on a rigid slab, so by the reduced mass the stretch of a bond to one of its N, other than H's, can be a quarter or more too low. The film is taken to be this form of the crystal, though it may grow in another, or be amorphous.", "method": "Plane-wave PAW DFT in our DFT code. rev-vdW-DF2 made the structures and vibrations, from starts that learned potentials proposed, and r²SCAN+rVV10, optB88-vdW and RPBE are single points on those structures. optB88-vdW is close kin to rev-vdW-DF2, so their agreement shows little, and RPBE has no dispersion, so it binds large fragments too weakly. A star marks what is adsorbed. Each fragment is alone in its cell on a clean face, where a film that grows is crowded and rough. Energies are electronic, with no zero-point energy unless they say so. The slab is Mo72N36, with its lowest 72 atoms held, in a cell of 1.08 nm² by 27.5 Å, with a dipole correction. Its k-mesh is 2×2 shifted for structures and 3×3 shifted for energies, which are extrapolated from a Gaussian smearing of 0.2 eV. Each energy had a search for lower electronic states. rev-vdW-DF2's also tested for a magnet, and the other methods have spin only where it found one. Wavenumbers are with the slab held still, so by the reduced mass the stretch of a bond to one of its atoms is too low, by up to about half where that atom is much the lighter. Reactants and products are each at their lowest found, and apart, from runs that aren't among those timed here. Free molecules and solids were relaxed in rev-vdW-DF2 too, in cells and meshes of their own, and each method has one cutoff for them and the slab. Atoms count as bonded within 1.22 times the sum of their covalent radii plus 0.1 Å, and hollows of different stacking aren't told apart.", "search": "The learned potential PET-MAD began 18 scans and 40 guesses with the bonds half made, and refined the lowest, which it also tried at 24 other places. Another learned potential climbed from 32 copies of the lowest tops. DFT tried 1 of the lowest paths, and a lower one may exist. Moves between sites and conformers are taken to be faster than the step. One calculator jumped between all these structures, which is the likely cause of any warning on its trajectory's energy.", "known_errors": ["Against 15 barriers of small molecules on Ru, Rh, Ir and NiAl, derived from measurements (three are those of functionals that match molecular beams, one of them RPBE), the mean absolute error was 0.41 eV (46% of the mean size) in rev-vdW-DF2, 0.50 (55%) in r²SCAN+rVV10, 0.35 (39%) in optB88-vdW and 0.16 (18%) in RPBE. On average rev-vdW-DF2 put the 7 from the gas 0.56 eV (77%) too low, the 5 splittings on the surface 0.29 eV (31%) too low and the 3 recombinations 0.28 eV (22%) too high. In rev-vdW-DF2, 29 differences between them of over 0.2 eV (0.87 on average) were 58% off, and 86% had the right sign. So rev-vdW-DF2 missed our pass mark (0.2 eV and 25%, with differences under 50% off and 85% right in sign). RPBE met it. Trends between faces are barely tested. No measured case had a halogen, a precursor or a large ligand, or was on Mo or a silicide.", "A random 162 steps were searched again on PET-MAD alone, about three times as hard and from another seed. In rev-vdW-DF2 its top was over 0.1 eV lower (about 14% of a typical barrier) in 24, and that much higher in 11. Only 10 of the lower ones were converged saddles that lead to the products, and those were at most 0.5 eV lower.", "As a test of the program alone, VASP made r²SCAN+rVV10 single points on the same structures for 1099 steps of smaller fragments without spin. Its barriers differed from our DFT code's by a mean 0.004 eV (0.6% of their mean size), and by at most 0.03."], "outcome": "The top is a saddle that was converged on DFT's forces, with a negative curvature along its mode. DFT relaxations from its two sides gave the structures before and after it. Those could stop at 0.05 eV/Å, so either may be a shelf and no true minimum.", "top_above_the_reactants_eV": {"rev-vdW-DF2": 0.57, "r²SCAN+rVV10": 0.61, "optB88-vdW": 0.59, "RPBE": 0.59, "range": "0.04 eV, 7% of their mean size (0.04 eV without RPBE)"}, "top_above_the_free_molecule_eV": {"rev-vdW-DF2": -0.96, "r²SCAN+rVV10": -1.08, "optB88-vdW": -0.82, "RPBE": 0.1, "range": "1.18 eV, 159% of their mean size (0.26 eV without RPBE)", "signs": "differ, but only by RPBE's"}, "reaction_energy_eV": {"rev-vdW-DF2": 0.0, "r²SCAN+rVV10": 0.05, "optB88-vdW": 0.06, "RPBE": 0.08, "range": "0.08 eV, of values near zero (0.06 eV without RPBE)", "signs": "too near zero to tell"}, "rates": {"about": "By transition-state theory, at kT/h over the highest in free energy of the top and the two sides, with no tunnelling, diffusion or count of equivalent paths. Where two fragments meet, a constant is per site, and is to be multiplied by both coverages. The adsorbate's atoms vibrate harmonically on a rigid slab, with imaginary modes and those under 50 cm⁻¹ raised to that, which understates the entropy of what is loosely bound.", "°C": [200, 300, 400], "forward": {"rev-vdW-DF2_zero_point_change_to_the_top_eV": -0.12, "rev-vdW-DF2_prefactor_over_the_top_at_300_°C_per_s": "6.7e+12", "log10_rate_constant_per_s": {"rev-vdW-DF2": [8.0, 8.9, 9.5], "r²SCAN+rVV10": [7.5, 8.5, 9.2], "optB88-vdW": [7.8, 8.7, 9.4], "RPBE": [7.8, 8.7, 9.3], "range": [0.5, 0.4, 0.3], "range_without_RPBE": [0.5, 0.4, 0.3]}}, "backward": {"rev-vdW-DF2_zero_point_change_to_the_top_eV": 0.06, "rev-vdW-DF2_prefactor_over_the_top_at_300_°C_per_s": "5.5e+12", "log10_rate_constant_per_s": {"rev-vdW-DF2": [6.1, 7.3, 8.1], "r²SCAN+rVV10": [6.2, 7.3, 8.1], "optB88-vdW": [6.5, 7.6, 8.4], "RPBE": [6.8, 7.8, 8.5], "range": [0.7, 0.5, 0.4], "range_without_RPBE": [0.4, 0.3, 0.3]}}, "from_the_gas": {"about": "Of an ideal gas that is trapped at every collision, and then either leaves or takes this step, on 15 sites a nm².", "collisions_per_site_and_s_at_10_Pa": [15000.0, 14000.0, 13000.0], "log10_chance_per_collision": {"rev-vdW-DF2": [0.0, 0.0, 0.0], "r²SCAN+rVV10": [0.0, 0.0, 0.0], "optB88-vdW": [0.0, 0.0, 0.0], "RPBE": [-3.4, -3.4, -3.4], "range": [3.4, 3.4, 3.4], "range_without_RPBE": [0.0, 0.0, 0.0]}}}, "in_rev-vdW-DF2": {"apart": {"C2H4*": "C to 2 Mo (×2); H to 1 Mo (×2)", "CH2CH*": "C to 2 Mo (×2); H to 1 Mo", "H*": "H to 4 Mo"}, "along_the_path": {"before": {"eV_against_the_top_on_the_structures_mesh": -0.57, "parting_C4–H6_Å": 1.14, "bonded": "C to 2 Mo (×2); H to 1 Mo (×2)"}, "top": {"eV_against_the_top_on_the_structures_mesh": 0.0, "parting_C4–H6_Å": 1.74, "bonded": "C to 2 Mo (×2); H to 1 Mo (×2)"}, "after": {"eV_against_the_top_on_the_structures_mesh": -0.56, "parting_C4–H6_Å": 3.79, "bonded": "C to 2 Mo (×2); H to 1 Mo; H to 4 Mo"}}, "at_the_top": {"bonds_to_the_slab_Å": {"C1–Mo(s)": [2.31, 2.32], "H3–Mo(s)": [2.06], "C4–Mo(s)": [2.18, 2.25], "H6–Mo(s)": [1.75]}, "own_bonds_Å": {"C1–H2": 1.11, "C1–H3": 1.16, "C1–C4": 1.46, "C4–H5": 1.11}, "bader_charge_e": -0.96, "bader_charges_e": {"C1": -0.35, "H2": 0.03, "H3": -0.04, "C4": -0.42, "H5": 0.02, "H6": -0.19}, "work_function_eV": {"clean": 4.15, "with_it": 4.04}, "d_band_centre_of_the_bonded_atoms_when_clean_eV": -0.3, "largest_move_of_a_slab_atom_Å": 0.16, "wavenumbers_cm-1": "701i 217 251 311 364 369 476 617 784 940 1002 1087 1145 1397 1704 2373 2829 2878", "structure_Å": "C1 0.00 0.00 1.45; H2 0.46 0.67 2.20; H3 0.44 -1.02 1.77; C4 -1.45 0.06 1.28; H5 -2.05 0.44 2.13; H6 -2.32 -1.43 1.50; Mo(s) 0.69 1.41 -0.26; Mo(s) 0.74 -1.39 -0.24; Mo(s) -2.22 -1.40 -0.24; Mo(s) -2.18 1.46 -0.23"}}, "notes": ["No barrier was sought between the gas and its adsorbed state."], "run_times": ["a search for a fragment's poses with the learned potential PET-MAD (114 atoms): 258 s on 16 vCPUs (Intel Xeon).", "a search for a step's saddles with the learned potential PET-MAD (114 atoms): 471 s on 16 vCPUs (Intel Xeon).", "rev-vdW-DF2 search for a saddle and its ends in our DFT code, with the learned potential PET-MAD choosing the steps (114 atoms): 586 s on 16 vCPUs (AMD EPYC).", "rev-vdW-DF2 relaxation of a slab in our DFT code (108 atoms): 56 s on 16 vCPUs (AMD EPYC).", "rev-vdW-DF2 single point on a slab in our DFT code, with a search for lower electronic states, 3 runs (108 to 114 atoms): 31 to 1,487 s each on 16 vCPUs (AMD EPYC, Intel Xeon).", "r²SCAN+rVV10 single point on a slab in our DFT code, with a search for lower electronic states, 2 runs (108 to 114 atoms): 227 to 277 s each on 16 vCPUs (AMD EPYC).", "optB88-vdW single point on a slab in our DFT code, with a search for lower electronic states, 2 runs (108 to 114 atoms): 95 to 120 s each on 16 vCPUs (Intel Xeon).", "RPBE single point on a slab in our DFT code, with a search for lower electronic states, 2 runs (108 to 114 atoms): 70 to 122 s each on 16 vCPUs (AMD EPYC, Intel Xeon).", "searches for saddles and their ends with a learned potential, and not DFT (114 atoms): 17 s on one shared H100.", "rev-vdW-DF2 force constants of an adsorbate by finite differences in our DFT code (114 atoms): 839 s on 16 vCPUs (AMD EPYC)."]}